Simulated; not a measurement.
{"formula": "Ag2HgIrF8", "space_group": "P2/m", "property": "orbital make-up of the electronic states", "method": {"name": "r²SCAN, with Löwdin's projections of the states", "program": "our DFT code", "known_error": "In our tests on 61 crystals, our DFT code and VASP agreed within 0.05 eV on a centre and 1 point on a share nine times in ten, but another choice of orbitals often changes a share by 10 to 60% of itself, and typically moves a centre by 0.1 eV, or by 0.3 for an early metal's d and 0.7 for a metal's p."}, "notes": ["Our DFT code projects the states on free atoms' orbitals, made orthogonal by Löwdin's method, and our own script averages over energy, so counts and shares are approximate.", "A shell's centre is the mean energy of the middle 80% of its filled states, over all its element's atoms, and its marks are the means around their 10% and 90% points. Its count includes its share of the bonds, so a formally empty shell has one too.", "What a shell has below the lowest energy that is counted, as in the 2s bands of N, O and F, is left out, so its count can be short.", "Energies are from the valence-band top, and states are counted down to −12 eV, or −17 for Hg 5d. A shell may have gaps between its marks, so its centre is a mean and needn't be a level. Weight in a distant band can pull a mark far out, and the centre too.", "The shares of the highest filled and the lowest empty state are means over any states that are degenerate with them. Those within 0.3 eV can differ, since a flatter band nearby can outweigh that state.", "The rest of the states lies in shells that aren't named, such as most elements' outer s, or in no orbital, as between the atoms. Most metals' empty p shells aren't projected on, so their neighbours' counts and shares take in part of that weight.", "These states are calculated without spin–orbit coupling, which would split Hg 5d and Ir 5d.", "The remaining notes are on the crystal's structure and ground state.", "The magnetic orders were compared without spin–orbit coupling, which is strong on Ir, and can change which is lowest.", "r²SCAN can choose the wrong magnetic order, or give one to a crystal that really has none."], "caution": "The crystal's structure or ground state is in some doubt; see the notes after the results.", "values": {"filled_shells": {"Ag 4d": {"electrons_per_atom": 9.9, "centre_eV": -1.28, "lower_mark_eV": -2.7, "upper_mark_eV": -0.6}, "Hg 5d": {"electrons_per_atom": 9.8, "centre_eV": -5.88, "lower_mark_eV": -7.3, "upper_mark_eV": -3.4}, "Ir 5d": {"electrons_per_atom": 6.5, "centre_eV": -3.47, "lower_mark_eV": -7.4, "upper_mark_eV": -0.3}, "F 2p": {"electrons_per_atom": 5.6, "centre_eV": -4.91, "lower_mark_eV": -7.1, "upper_mark_eV": -2.8}}, "shares_within_0.3_eV_of_the_valence_band_top_percent": {"Ir 5d": 36, "Ag 4d": 34, "F 2p": 28, "the rest": 1}, "shares_within_0.3_eV_of_the_conduction_band_bottom_percent": {"Ir 5d": 68, "F 2p": 26, "Ag 4d": 5, "the rest": 2}, "shares_of_the_highest_filled_state_percent": {"Ag 4d": 38, "Ir 5d": 31, "F 2p": 30, "the rest": 1}, "shares_of_the_lowest_empty_state_percent": {"Ir 5d": 68, "F 2p": 26, "Ag 4d": 5, "the rest": 2}}, "structure": {"cell": {"a": 4.664, "b": 7.41, "c": 5.331, "beta": 94.24}, "sites": [["Ag", "2i", 0, 0.2574, 0], ["Hg", "1g", 0.5, 0, 0.5], ["Ir", "1h", 0.5, 0.5, 0.5], ["F", "2m", 0.1406, 0, 0.2514], ["F", "2n", 0.1502, 0.5, 0.2823], ["F", "4o", 0.3771, 0.3014, 0.7115]], "relaxed_in": "r²SCAN", "starting_structure": "a calculated one from the Alexandria database"}, "ground_state": {"method": "r²SCAN", "program": "our DFT code", "energy_above_hull_meV_per_atom": 12, "magnetic_order": "antiferromagnetic"}, "notes_on_the_results": {"notes": ["The remaining notes are on the crystal's structure and ground state.", "The ground state's band edges weren't searched for again with spin–orbit coupling, so its gap with that may be too wide.", "Without a U, the gap in r²SCAN of a compound with moments on an open d shell can be several times too narrow.", "Spin–orbit coupling takes the ground state's largest spin moment from 0.45 to 0.30 μB."]}, "run_times": {"this_property": ["Our DFT code, r²SCAN single point with density of states (24 atoms, 96 k-points, 539-point k-mesh for the density of states, spin-polarised): 1.7 min on 16 vCPUs (Intel Xeon)."]}}